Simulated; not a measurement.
{"formula": "ScOF", "space_group": "P2_1/c", "property": "elastic stiffness", "method": {"name": "r²SCAN, from the stresses under strains of about 1% with the atoms relaxed, at 0 K", "program": "dft", "known_error": "In our tests of r²SCAN on semiconductors and insulators without moments, the bulk modulus was typically 6% from the measured one (167 crystals), and the shear modulus 4%, mostly too high (57)."}, "notes": ["The constants are the independent ones, in Voigt's notation, with x along a and y in the plane of a and b.", "The first three moduli are a polycrystal's, as Hill's means of Reuss's and Voigt's bounds, and they give the sound speeds and the Debye temperature. The hydrostatic bulk modulus is a single crystal's, in the limit of zero pressure. The minimum conductivity is Cahill's estimate of what vibrations alone would carry in the same solid fully disordered, at high temperature, and isn't the crystal's.", "An elastically stable crystal can still have unstable vibrations.", "The remaining notes are on the crystal's structure and ground state.", "The gap in r²SCAN is typically 20 to 30% too narrow, by our tests."], "caution": "The crystal's structure or ground state is in some doubt; see the notes after the results.", "values": {"bulk_modulus_GPa": 156, "shear_modulus_GPa": 69.1, "young_modulus_GPa": 181, "poisson_ratio": 0.31, "elastically_stable": true, "elastic_constants_GPa": {"C11": 241, "C12": 105, "C13": 92.0, "C22": 309, "C23": 92.0, "C33": 288, "C44": 67.2, "C55": 52.3, "C66": 70.8, "C15": 36.9, "C25": -6.3, "C35": -16.7, "C46": -6.9}, "density_g_per_cm3": 3.87, "hydrostatic_bulk_modulus_GPa": 154, "bulk_modulus_bounds_GPa": [154, 157], "shear_modulus_bounds_GPa": [63.6, 74.6], "universal_anisotropy_index": 0.88, "bulk_over_shear_modulus": 2.26, "young_moduli_along_x_y_z_GPa": [155, 246, 227], "linear_compressibilities_along_x_y_z_per_TPa": [2.87, 1.65, 1.96], "longitudinal_sound_speed_km_per_s": 8.0, "transverse_sound_speed_km_per_s": 4.23, "mean_sound_speed_km_per_s": 4.72, "debye_temperature_K": 624, "minimum_lattice_thermal_conductivity_W_per_m_K": 1.8}, "structure": {"cell": {"a": 5.167, "b": 5.146, "c": 5.236, "beta": 99.79}, "sites": [["Sc", "4e", 0.1918, 0.0275, 0.2876], ["O", "4e", 0.0441, 0.7462, 0.5123], ["F", "4e", 0.4424, 0.1724, 0.6598]], "relaxed_in": "r²SCAN", "starting_structure": "a calculated one from the Materials Project"}, "ground_state": {"method": "r²SCAN", "program": "dft", "energy_above_hull_meV_per_atom": 0, "magnetic_order": "none"}, "notes_on_the_results": {"notes": ["The remaining notes are on the crystal's structure and ground state.", "Learned potentials relaxed some other structures of this formula and put them higher, and DFT didn't calculate them, so one may still be lower."]}, "run_times": {"this_property": ["r²SCAN relaxation in a fixed cell for the elastic constants, 9 runs (12 atoms, 126 k-points): from 8 s (1 step) to 58 s (4 steps) on 4 vCPUs, summing to 4.5 min."]}}